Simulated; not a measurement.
{"formula": "GaSb", "space_group": "F-43m", "property": "Seebeck coefficient against doping and temperature", "of": {"carriers": "holes"}, "method": {"name": "Boltzmann equation at a constant relaxation time, on r²SCAN's bands with spin–orbit coupling and without rVV10", "program": "The DFT code and BoltzTraP2 26.3.1", "known_error": "In our tests on 18 doped crystals with gaps under 1 eV in r²SCAN, it missed 76 measured coefficients by 24 μV/K in the median, and nine in ten by under 100."}, "notes": ["BoltzTraP2 interpolated the bands from 142 k-points that symmetry leaves distinct, and misses further points near the edges by about 1 meV.", "The undoped values hang on the gap, and the coefficient above all on the assumption that electrons and holes have the same relaxation time. At 300 K they hold only for a perfect crystal, since a real one's defects can outnumber so few carriers.", "Each mass is that of one parabolic band with as many holes and the same conductivity or Seebeck coefficient. Those are of the holes alone, and count the undoped crystal's own among them.", "While one sign of carrier conducts, the coefficient depends on how the relaxation time changes with energy, and not on its length. The second set of values has scattering in proportion to the density of states, which in doped crystals missed measurements by more, nearly always falling short, and sometimes had the wrong sign.", "Doping only moves the Fermi level in the static crystal's bands, which is crude at 10²¹ per cm³. Phonon drag and polarons are left out, and whether the crystal can be so doped or so heated isn't calculated.", "The remaining notes are on the crystal's structure and ground state.", "Without spin–orbit coupling, a narrow gap in r²SCAN+rVV10 of a compound of Sb, Te, Hg or Tl can be too wide as well as too narrow.", "With spin–orbit coupling a gap in r²SCAN+rVV10 is usually too narrow, so it needn't be nearer the real one than the gap without."], "caution": "Some of these results are doubtful; see the notes after them.", "structure": {"cell": {"a": 6.104}, "sites": [["Ga", "4a", 0, 0, 0], ["Sb", "4c", 0.25, 0.25, 0.25]], "relaxed_in": "r²SCAN+rVV10", "starting_structure": "a calculated one from the Materials Project"}, "values": {"net_doping_per_cm3": [1e+18, 1e+19, 1e+20, 1e+21], "seebeck_coefficient_microvolt_per_K": {"300 K": [378, 192, 65, null], "600 K": [265, 282, 124, null], "900 K": [-136, 238, 174, null]}, "seebeck_coefficient_with_scattering_by_density_of_states_microvolt_per_K": {"300 K": [318, 142, 31, null], "600 K": [-285, 155, 67, null], "900 K": [-191, -123, 90, null]}, "conductivity_over_relaxation_time_1e18_per_ohm_m_s": {"300 K": [0.099, 0.97, 8.5, null], "600 K": [0.12, 0.9, 8.2, null], "900 K": [0.67, 0.99, 7.9, null]}, "undoped_seebeck_coefficient_microvolt_per_K": {"300 K": -399, "600 K": -248, "900 K": -203}, "undoped_seebeck_coefficient_with_scattering_by_density_of_states_microvolt_per_K": {"300 K": -471, "600 K": -251, "900 K": -182}, "undoped_conductivity_over_relaxation_time_1e18_per_ohm_m_s": {"300 K": 0.0025, "600 K": 0.12, "900 K": 0.72}, "undoped_carriers_of_each_sign_per_cm3": {"300 K": 2400000000000000.0, "600 K": 2.7e+17, "900 K": 2.4e+18}, "fermi_level_below_the_valence_band_top_eV": {"300 K": [-0.05, 0.02, 0.17, null], "600 K": [-0.15, -0.03, 0.15, null], "900 K": [-0.2, -0.1, 0.12, null]}, "conductivity_mass_in_electron_masses": {"300 K": [0.28, 0.29, 0.33, null], "600 K": [0.31, 0.31, 0.34, null], "900 K": [0.33, 0.34, 0.36, null]}, "seebeck_mass_in_electron_masses": {"300 K": [0.41, 0.42, 0.48, null], "600 K": [0.45, 0.45, 0.51, null], "900 K": [0.5, 0.5, 0.55, null]}, "highest_power_factor_over_relaxation_time_1e10_W_per_m_K2_s": {"300 K": 4.2, "600 K": 16, "900 K": 35}, "doping_at_that_power_factor_per_cm3": {"300 K": 8e+20, "600 K": 8e+20, "900 K": 9e+20}, "seebeck_coefficient_at_that_power_factor_microvolt_per_K": {"300 K": 29, "600 K": 56, "900 K": 80}, "with_a_coefficient_of_at_least_100_microvolt_per_K": {"highest_power_factor_over_relaxation_time_1e10_W_per_m_K2_s": {"300 K": 4.0, "600 K": 13, "900 K": 31}, "doping_at_that_power_factor_per_cm3": {"300 K": 3e+19, "600 K": 2e+20, "900 K": 4e+20}, "seebeck_coefficient_at_that_power_factor_microvolt_per_K": {"300 K": 120, "600 K": 102, "900 K": 100}}, "gap_of_these_bands_eV": 0.3}, "ground_state": {"method": "r²SCAN+rVV10", "program": "dft", "energy_above_hull_meV_per_atom": 0, "magnetic_order": "none"}, "notes_on_the_results": {"notes": ["The undoped crystal's own electrons and holes change the coefficient by 10 μV/K or more up to 10¹⁸ per cm³ at 600 K and up to 10¹⁹ at 900 K, and the second set's often at heavier doping and lower temperature too. Those values, of which some even have their sign reversed, hang on the gap, and on giving electrons and holes the same relaxation time. r²SCAN usually makes a gap too narrow. HSE06 gives these bands a gap of 0.66 eV.", "The bands have a gap of 0.30 eV, against a gap of 0.52 eV without spin–orbit coupling.", "Within 0.3 eV of their top, the valence bands have maxima at Γ (one valley, shared by 2 bands).", "A null Seebeck coefficient at one doping is where the Fermi level would lie over 0.5 eV beyond the gap, which wasn't calculated.", "The highest power factor is sought among the dopings of 10¹⁷ to 10²¹ per cm³ that give the coefficient the carriers' own sign, and leave the Fermi level within 0.5 eV of the gap. At 300, 600 and 900 K it is still rising at one of those limits. At 300, 600 and 900 K its coefficient is under 100 μV/K in size, so the carriers' own conduction of heat would leave a poor thermoelectric."]}, "run_times": {"this_property": ["r²SCAN single point, 2 runs (2 atoms): 2 s (6×6×6 k-mesh) and 2 s (9×9×9 k-mesh) on 4 vCPUs (Intel Xeon).", "r²SCAN single point with band energies, 2 runs (2 atoms, 7×7×7 k-mesh): 2 s (bands at 9 k-points) and 3 s (bands at 83 k-points) on 4 vCPUs (Intel Xeon).", "r²SCAN+SOC single point with band energies, 4 runs (2 atoms, 7×7×7 k-mesh): from 7 s (bands at 20 k-points) to 18 s (bands at 76 k-points) on 4 vCPUs, summing to 50 s.", "BoltzTraP2, band interpolation and Boltzmann transport (2 atoms, 10 bands, 142 irreducible k-points): 15 s on 4 vCPUs (AMD EPYC).", "BoltzTraP2, band interpolation and search for valleys (2 atoms, 10 bands, 142 irreducible k-points): 19 s on 4 vCPUs (AMD EPYC).", "Together these used 6.2 vCPU-minutes."]}}